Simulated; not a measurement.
{"material": "amorphous B₄₄Si₃₄C₂₂ at 2.098 g/cm³", "nominal_atomic_percent": {"B": 44.0, "C": 22.0, "Si": 34.0}, "how_its_cells_were_made": "Learned potentials (NEPs) cooled 6 melts of about 100 atoms (starting temperature 3000 to 3200 K) at 6.5 to 110 K/ps, at the stated density. Of several coolings of each, the amorphous one of lowest energy was annealed by the learned potential PET-MAD. The amorphous ones were 1 from NEP89 and 4 from the NEP fitted to PBEsol. VASP, in r²SCAN+rVV10 without spin, then relaxed each glass's atoms at 0 K. Springs hindered gas molecules from forming while it was hot. The density is an input. So fast a quench leaves far more dangling bonds than a real film has, and the composition may really crystallise or unmix.", "caution": "Some of these results are doubtful; see the notes after them.", "remarks": ["Some of these results are doubtful; see the notes after them."], "cell": "Number 5 of 5. One cell's values scatter about the glass's.", "atoms_in_the_cell": {"B": 44, "C": 22, "Si": 34}, "structure": {"method": "A learned potential's quench, last relaxed in r²SCAN+rVV10 by our DFT code.", "cubic_cell_side_angstrom": 11.029, "positions_angstrom": {"B": [[0.24, 10.32, 8.34], [4.85, 6.07, 1.87], [7.63, 6.69, 9.71], [8.12, 6.15, 4.06], [3.91, 5.59, 4.77], [6.14, 2.86, 9.07], [4.94, 3.86, 7.91], [4.5, 8.84, 7.13], [5.03, 2.19, 8.01], [7.62, 8.45, 10.04], [4.39, 2.92, 9.39], [1.96, 1.22, 4.87], [6.03, 1.73, 4.48], [5.52, 8.45, 8.42], [4.8, 7.73, 5.67], [6.09, 8.02, 6.85], [6.7, 5.46, 4.34], [7.14, 7.78, 8.31], [5.49, 4.31, 9.66], [7.54, 6.45, 1.44], [6.23, 5.85, 10.34], [3.85, 1.26, 2.65], [6.47, 6.04, 2.65], [5.05, 5.08, 0.31], [6.6, 9.47, 9.17], [3.2, 7.6, 7.1], [5.43, 4.66, 5.02], [6.57, 3.33, 2.33], [2.36, 5.86, 2.14], [6.23, 3.35, 4.14], [4.7, 4.87, 6.57], [3.73, 7.56, 10.25], [3.95, 7.89, 8.59], [3.43, 7.77, 3.87], [6.81, 7.33, 0.09], [5.07, 6.91, 0.26], [6.2, 4.75, 1.58], [5.44, 2.13, 2.97], [3.79, 4.19, 10.42], [5.48, 6.16, 5.78], [3.01, 2.57, 10.44], [6.1, 7.45, 1.66], [3.55, 6.16, 3.13], [3.72, 6.25, 6.29]], "C": [[10.71, 7.65, 10.53], [3.93, 10.34, 6.61], [10.45, 7.71, 2.51], [6.87, 10.81, 8.35], [10.96, 10.26, 3.64], [6.08, 0.41, 5.24], [0.96, 10.28, 6.86], [2.08, 8.51, 4.35], [9.71, 10.29, 0.67], [2.97, 0.39, 3.86], [9.88, 9.54, 8.46], [8.68, 1.2, 3.32], [7.6, 8.32, 6.76], [7.96, 9.33, 3.73], [0.69, 1.35, 1.41], [4.74, 8.62, 4.29], [0.57, 1.86, 4.56], [9.04, 0.06, 6.15], [10.25, 8.28, 5.62], [0.86, 0.05, 9.6], [1.41, 5.88, 0.99], [1.73, 9.37, 1.29]], "Si": [[8.72, 0.95, 0.2], [8.41, 7.93, 5.09], [7.6, 1.41, 9.06], [2.45, 0.55, 6.83], [8.22, 3.0, 3.78], [3.48, 9.18, 0.45], [9.35, 1.66, 7.28], [10.57, 2.48, 0.36], [10.73, 1.05, 3.11], [8.32, 9.94, 7.45], [2.32, 1.26, 9.09], [0.03, 1.78, 9.12], [9.61, 6.1, 10.16], [2.47, 5.92, 10.36], [9.3, 6.18, 2.39], [0.55, 6.71, 9.07], [9.54, 9.43, 2.51], [6.11, 8.97, 2.98], [10.65, 8.12, 7.45], [7.22, 1.37, 1.94], [10.59, 10.23, 5.55], [10.69, 4.87, 0.89], [0.28, 8.13, 4.11], [2.54, 1.9, 1.28], [5.12, 10.86, 1.66], [0.65, 7.7, 1.07], [0.55, 10.72, 0.42], [5.53, 0.45, 7.1], [9.48, 9.02, 10.24], [7.9, 0.01, 4.61], [2.27, 9.04, 6.22], [10.17, 2.72, 5.28], [1.84, 10.0, 3.17], [4.45, 10.45, 4.77]]}}, "density": {"method": "It's an input.", "g_per_cm3": 2.1}, "pressure": {"method": "The static pressure at that density, in r²SCAN+rVV10 by our DFT code.", "known_error": "It was within 1.5 GPa of VASP's in 19 films. It depends on the quench, and isn't a prediction of a deposited film's stress.", "gpa": -8.5}, "thermal_conductivity": {"method": "Calculated by the harmonic theory of Allen and Feldman, in r²SCAN+rVV10 without spin, by our plane-wave PAW DFT code. That relaxed the cell's atoms again at its volume, to 0.003 eV/Å, and found its force constants by perturbation theory, at 500 eV and the k-point (¼, ¼, ¼). They were interpolated to 4×4×4 wavevectors. The long-ranged forces of the Born charges are left out in this cell, where the filled and empty levels at that k-point, which may be a defect's, lie within 0.5 eV, and the levels there are smeared by 0.05 eV. A mode's diffusivity sums its couplings to the others by the heat flux, and we gave that sum's delta function a Gaussian's standard deviation of 1.6 meV, which is four spacings of the lower half of the modes. The modes have Bose–Einstein statistics, and the structure is frozen at every temperature. Anharmonicity, the long free paths of sound waves, any electrons' heat and a film's interfaces are left out.", "known_error": "It failed its check, and can read far too low. For 17 films of silicon nitride, silicon and carbon at room temperature, it gave a median 0.7 of the measured value, and 0.4 to 1.0 for eight in ten. It told them apart no better than one constant does. Hydrogenated silicon came out at a third of the measured value, and a bulk diamond-like carbon at under a tenth. Three carbon films read 0.8 to 1.5 at room temperature, and 0.4 to 0.9 at 100 K.", "cautions": ["Some of these results are doubtful; see the notes after them."], "at_300_k_w_per_m_k": 0.864, "along_x_y_and_z_at_300_k_w_per_m_k": [0.884, 0.687, 1.02], "by_temperature_w_per_m_k": {"100 K": 0.37, "150 K": 0.569, "200 K": 0.707, "250 K": 0.8, "300 K": 0.864, "400 K": 0.941, "500 K": 0.982, "600 K": 1.01}, "notes_on_the_results": {"cautions": ["In this cell, halving or doubling the Gaussian changes the value at 100 K by 15%."]}}, "notes_on_the_results": {"caution": ["Some or all of this glass's cells have partly unmixed, into domains about as wide as a cell. So the values can depend on the cell's size, and needn't be a uniform glass's."], "remarks": ["1 of the 6 melts ended with crystallites or stacked layers, and is left out.", "The cells that count have small voids, as 2% of their volume lies over 2.5 Å from any atom."]}, "run_times": ["r²SCAN+rVV10 relaxation, perturbation theory and Allen–Feldman sums in our DFT code (100 atoms): 432 s on 16 vCPUs (AMD EPYC)."]}